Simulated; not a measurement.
{"formula": "Ba2IrO4", "space_group": "I4/mmm", "property": "dilute substitutional solute", "of": {"solute": "Hf"}, "method": {"name": "r²SCAN supercell, relaxed in a fixed cell and corrected for its strain", "program": "dft", "known_error": "In pure non-magnetic metals, plain r²SCAN missed 22 measured heats of solution by 0.13 eV on average and up to 0.5, 32 changes of volume by 0.6 Å³ and up to 3.8, with transition metals' the worst, and 18 bindings with a vacancy by 0.07 eV and up to 0.2, and all three heats at saturation were 0.3 to 0.7 eV too high; no compound was checked; no magnet was checked in this functional."}, "notes": ["One atom of Hf took the place of one of Ir or Ba or O in a ferromagnetic supercell of 63 atoms that repeats every 10.8 Å, and the atoms were relaxed in the fixed cell. Each of four unlike sites was calculated.", "An element's sites are numbered in the order in which the structure lists them.", "The values leave out spin–orbit coupling.", "The remaining notes are on the crystal's structure and ground state.", "Without a U, r²SCAN can turn an insulating oxide or halide with moments into a metal.", "The magnetic orders were compared without spin–orbit coupling, which is strong on Ir, and can change which is lowest.", "r²SCAN can give a metal moments that are too large, or that the real one lacks, and can choose the wrong order."], "caution": "The crystal's structure or ground state is in some doubt; see the notes after the results.", "structure": {"cell": {"a": 4.011, "c": 13.372}, "sites": [["Ba", "4e", 0, 0, 0.3546], ["Ir", "2a", 0, 0, 0], ["O", "4c", 0, 0.5, 0], ["O", "4e", 0, 0, 0.1544]], "relaxed_in": "r²SCAN", "starting_structure": "a calculated one from the Materials Project"}, "values": {"replaces": "Ir", "heat_of_solution_from_its_element_eV": -9.81, "chemical_potential_of_the_replaced_atom_for_that_heat_from_its_element_eV": -0.37, "heat_of_solution_at_saturation_eV": -0.3, "change_of_volume_Å3_per_solute_atom": 8.9}, "ground_state": {"method": "r²SCAN", "program": "dft", "energy_above_hull_meV_per_atom": 14, "magnetic_order": "ferromagnetic", "kind_of_order_is_decided_in_this_method": false}, "notes_on_the_results": {"notes": ["Its heat of solution on Ir is −9.81 eV, counted from hcp Hf (space group P6_3/mmc), so dissolving it gives off heat. That is for the growth of the host that favours the solute most, with a chemical potential, counted from the element at 0 K, of −0.37 eV for Ir, in equilibrium with solid Ba₅Ir₂O₉ (structure by analogy), solid Ba₄Ir₃O₁₀ from the Materials Project and solid Ba₅Ir₂O₁₀ (structure by analogy). The heat would be −4.94 eV on Ba, 0.83 eV on O1 and 3.12 eV on O2, in the growth that favours each. So those differences needn't be site preferences. The Hf prefers the site of Ir to that of Ba by 4.87 eV where the host is grown poorest in Ir or Ba, and the site of Ir to that of Ba by 4.68 eV where it is poorest in O. At saturation the heat on Ir is −0.30 eV, with chemical potentials, counted from the elements at 0 K, of −9.13 eV for Hf and 0.00 eV for Ir, in equilibrium with solid Ba₅Ir₂O₉ (structure by analogy), solid Ba₄Ir₃O₁₀ from the Materials Project and solid Ba₄HfIr₃O₁₂ (structure by analogy). That heat depends on how stable solid Ba₅Ir₂O₉ and solid Ba₄HfIr₃O₁₂ really are, for which only a predicted structure was used. With little or no cost even then, it may dissolve far beyond the dilute limit, or form a compound that isn't listed.", "With the Hf on Ir, relaxing moves the nearest atoms: 6 O by 0.04 Å outwards. The Hf stays on the site, and as nearest neighbours has 6 O at 2.05 to 2.09 Å. By the cell's stress and the host's bulk modulus, each atom of Hf would swell the crystal by 8.9 Å³, or 58% of a mean atom's volume. For the fixed cell's strain, 0.02 eV has been taken off its energy there. The Hf has next to no moment. It changes the crystal's net moment by +0.50 μB.", "On Ba the Hf would change the volume by −4.1 Å³, ends 0.60 Å off the site, and has 8 O at 2.28 Å. On O1 it would change the volume by +24.8 Å³, ends 1.54 Å off the site, and has 4 O at 2.08 to 2.14 Å and 2 Ir at 2.43 Å.", "With the Hf on O2, a check fails. One Ba lies 6.3 Å away, about as far as the supercell reaches, yet its bond to one O, which is 4.9 Å from the defect, goes from 2.79 to 3.07 Å. So the distortion may be that of the defect and its copies together, and a lone one's may differ. That bears only on a much dearer site's figure.", "No site between the atoms was calculated. Each cell was relaxed again after the Hf had been pushed 0.3 Å off its place, so that no symmetry could hold it. That lowered the cell's energy by 6.07 eV for the lone Hf on O1 and 4.84 eV for the lone Hf on O2, and the results above are for those forms. A lower form may still have been missed. Zero-point motion and the entropy of vibrations are left out.", "The remaining notes are on the crystal's structure and ground state.", "The magnetic order is undecided, since the lowest states are too close to rank with confidence.", "Spin–orbit coupling takes the ground state's largest spin moment from 0.41 to 0.21 μB."]}, "run_times": {"this_property": ["Choice of a supercell: 3 s on 16 vCPUs (AMD EPYC).", "r²SCAN single point (7 atoms, 1,728 k-points, spin-polarised): 45 s on 4 vCPUs (AMD EPYC).", "r²SCAN single point, 6 runs (spin-polarised): from 12 s (7 atoms, 1,728 k-points) to 3.3 min (63 atoms, 192 k-points) on 16 vCPUs (AMD EPYC), summing to 11 min.", "r²SCAN single point, 2 runs (63 atoms, 192 k-points, spin-polarised): 7.5 to 8.2 min each on 32 vCPUs (AMD EPYC).", "r²SCAN relaxation in a fixed cell, 15 runs (63 atoms, 16 k-points, spin-polarised): from 33 s (4 steps) to 12 min (22 steps) on 16 vCPUs (AMD EPYC), summing to 40 min.", "Together these used 22 vCPU-hours.", "Its runs, timed or not, include those on the perfect crystal, but not any shared ones behind its elements' energies and its competing phases."]}}